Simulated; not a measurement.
{"formula": "LiInNpCl6", "space_group": "P-31c", "property": "orbital make-up of the electronic states", "method": {"name": "r²SCAN+U (U = 1 eV on Np), with Löwdin's projections of the states", "program": "dft", "known_error": "We haven't tested it with a U on an f shell, and without a U another choice of orbitals often changes a share by 10 to 60% of itself, and typically moves a centre by 0.1 eV, or by 0.3 for an early metal's d and 0.7 for a metal's p."}, "notes": ["The DFT code projects the states on free atoms' orbitals, made orthogonal by Löwdin's method, and our own script averages over energy, so counts and shares are approximate.", "A shell's centre is the mean energy of the middle 80% of its filled states, over all its element's atoms, and its marks are the means around their 10% and 90% points. Its count includes its share of the bonds, so a formally empty shell has one too.", "Energies are from the valence-band top, and states are counted down to −12 eV, or −17 for In 5s, In 5p, Np 6d and Cl 3p. A shell may have gaps between its marks, so its centre is a mean and needn't be a level. Weight in a distant band can pull a mark far out, and the centre too.", "The U lowers the filled states of the shell that it acts on and raises the empty ones, so these figures depend on its size.", "In reality the 5f states of Np are much changed by spin–orbit coupling and by correlation, which are left out, so their figures are only a rough guide.", "The shares of the highest filled and the lowest empty state are means over any states that are degenerate with them. Those within 0.3 eV can differ, since a flatter band nearby can outweigh that state.", "The rest of the states lies in shells that aren't named, such as most elements' outer s, or in no orbital, as between the atoms. Most metals' empty p shells aren't projected on, so their neighbours' counts and shares take in part of that weight.", "The d shell of Np is wide enough to take in part of the neighbours' states, so its weight in the filled states can be too high.", "These states are calculated without spin–orbit coupling, which would split In 5p.", "The remaining notes are on the crystal's structure and ground state.", "The ground state's moments on neptunium are the spins alone, without the orbital moments that spin–orbit coupling brings. The real moments on neptunium, and their order, may be quite different, or they may vanish.", "r²SCAN+U can choose the wrong magnetic order, or give one to a crystal that really has none."], "caution": "The crystal's structure or ground state is in some doubt; see the notes after the results.", "values": {"filled_shells": {"In 5s": {"electrons_per_atom": 1.9, "centre_eV": -1.72, "lower_mark_eV": -4.3, "upper_mark_eV": -0.2}, "In 5p": {"electrons_per_atom": 0.6, "centre_eV": null, "lower_mark_eV": null, "upper_mark_eV": -2.1}, "Np 6d": {"electrons_per_atom": 2.1, "centre_eV": null, "lower_mark_eV": null, "upper_mark_eV": -2.4}, "Np 5f": {"electrons_per_atom": 3.8, "centre_eV": -1.67, "lower_mark_eV": -2.7, "upper_mark_eV": -1.0}, "Cl 3p": {"electrons_per_atom": 5.4, "centre_eV": -2.58, "lower_mark_eV": -3.7, "upper_mark_eV": -1.6}}, "shares_within_0.3_eV_of_the_valence_band_top_percent": {"In 5s": 51, "Cl 3p": 36, "Np 5f": 7, "Np 6d": 2, "the rest": 3}, "shares_within_0.3_eV_of_the_conduction_band_bottom_percent": {"Np 5f": 84, "Cl 3p": 13, "In 5p": 1, "the rest": 2}, "shares_of_the_highest_filled_state_percent": {"In 5s": 51, "Cl 3p": 41, "Np 5f": 6, "the rest": 2}, "shares_of_the_lowest_empty_state_percent": {"Np 5f": 87, "Cl 3p": 10, "In 5p": 1, "the rest": 2}, "other_spins_edge_below_the_valence_band_top_eV": 0.08, "other_spins_edge_above_the_conduction_band_bottom_eV": 0.71, "top_and_bottom_have_opposite_spins": true}, "structure": {"cell": {"a": 6.731, "c": 13.913}, "sites": [["Li", "2c", "1/3", "2/3", 0.25], ["In", "2b", 0, 0, 0], ["Np", "2d", "2/3", "1/3", 0.25], ["Cl", "12i", -0.0028, 0.3632, 0.6434]], "relaxed_in": "r²SCAN+U (U = 1 eV on Np)", "starting_structure": "a calculated one from the Alexandria database"}, "ground_state": {"method": "r²SCAN+U", "program": "dft", "energy_above_hull_meV_per_atom": 122, "magnetic_order": "ferromagnetic", "kind_of_order_is_decided_in_this_method": false}, "notes_on_the_results": {"notes": ["Part of In 5p lies far down, among the s bands, which pull its lower mark down to −14.7 eV, and can pull its centre too, which comes out at −5.09 eV, so neither is given as a value.", "Part of Np 6d lies far down, among the s bands, which pull its lower mark down to −14.8 eV, and can pull its centre too, which comes out at −5.39 eV, so neither is given as a value.", "The remaining notes are on the crystal's structure and ground state.", "The magnetic order is undecided, since the lowest states are too close to rank with confidence.", "The electrons with a U may settle in several states, and this is the lowest that a search found in this cell."]}, "run_times": {"this_property": ["r²SCAN+U single point with density of states (18 atoms, 75 k-points, 400-point k-mesh for the density of states, spin-polarised): 99 s on 16 vCPUs (Intel Xeon)."]}}